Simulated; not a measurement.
{"film": "amorphous In–Ga–Zn oxide (In:Ga:Zn = 5:1:6)", "defect": "an oxygen vacancy", "method": "Plane-wave PAW DFT in VASP 6.6.1, with the potentials In_d, Ga_d_GW, Zn, O and H, at 450 eV, in a periodic amorphous cell of about 72 metal atoms, made self-consistent at the one k-point (¼, ¼, ¼). Each run begins with a rough one in PBEsol, which in a charged cell gives a BRMIX warning, as it starts from neutral atoms. Every run is a single point at a structure that r²SCAN relaxed in our DFT code, in a cell that a learned potential had quenched. A defect's structure is a minimum from a search about one site. It needn't be the lowest there, nor its charge the stable one. The cell has one defect for about 100 O, and a uniform background cancels any charge. Its O are matched to the perfect film's by the least movement, which also names any vacant site, and a distance from the defect is from the nearest of that site and its H. r²SCAN and LAK are meta-GGAs, and HSE06 is a screened hybrid. A shift is a core electron's binding energy, as XPS sees it, less its element's mean in the perfect cell. An initial-state shift has no hole, and is that of the depth of r²SCAN's 1s level, for the metals too. A shift with the hole comes from the cost in total energy of taking an electron from one atom's O 1s, In 3d, Ga 2p or Zn 2p shell and out of the cell, while the valence electrons relax, without spin, and the atoms and the other core electrons are held. That cost less the 1s level's depth is set against its mean over eight O, or two atoms of that metal, drawn at random from the perfect cell, and the difference is added to the initial-state shift. A defect's cell is aligned with the perfect one on the levels of the half of the atoms that lie furthest from the defect. The atoms described are any hydroxyl's O, the nearest metal to any H on metal and, where electrons are trapped, the nearby metal or pair of metals whose spheres gain most s electrons in r²SCAN. Beside an H, those must also match the metals that hold the electrons in our DFT code. If that leaves no O or no metal, the most changed one is added, which is that within 4 Å whose 1s level the defect moves most, up or down. In, Ga and Zn count as bonded to O within 2.65, 2.35 and 2.5 Å, and to H within 2.45, 2.2 and 2.25, and H to O within 1.3.", "film's_making": "The film is modelled by 7 cubic, periodic and stoichiometric cells of 162 atoms, with no surface and no hydrogen of their own. A learned potential cooled each from a melt, at 10 K/ps from 1,900 to 700 K, at no pressure. 1 more of this film's cells was dropped for beginning to crystallise. r²SCAN relaxed the cells to zero pressure, though a cube keeps a shear stress of about 1 GPa, and aged them: it put a vacancy (neutral, and +2) or a proton at each O, or a hydride beside each metal atom, relaxed, undid that and relaxed again, and kept any form that was over 0.04 eV lower with no O–O or metal–metal bond. A wider search can still find lower ones. A sputtered or ALD film isn't made so, and its structure may differ.", "known_errors": "An initial-state shift can have the wrong sign beside a defect: in our first 450 or so defects, r²SCAN's hole added 0.4 to 1.0 eV at a hydroxyl, and took 0.3 to 1.0 eV from a metal with trapped electrons, 0.2 ± 0.1 from a hydride's metal and 0.1 ± 0.2 from an O beside a vacancy. Beside a charged defect that was alone, with no free carriers, the shifts would be roughly 0.2 eV higher for each positive charge and lower for each negative one, which can be 100% of them, and that isn't added. The few drawn atoms leave the zero of the shifts with a hole unsure by about 0.04 eV, or 8% of a shift of 0.5 eV. In five defects' cells, a cutoff of 600 eV or four k-points moved r²SCAN's shifts by at most 0.01 eV, or 2% of their mean size. Between gases, such shifts were within about 5% of those of PySCF with all electrons, though each metal had only two or three gases. No larger cell was tried, and no second code has repeated a film.", "lab_check": "Against hydroxyls' measured O 1s shifts in eight crystalline hydroxides and oxyhydroxides, r²SCAN's were 14% (0.16 eV) off on average, mostly too small, which passes our bar of 25%. LAK's and HSE06's were 12% off. In amorphous InGaZnO₄, ZnGa₂O₄ and ZnAl₂O₄, seven separations of O 1s from a metal's line, less the same in that metal's own oxide, were 92% (0.23 eV) off in r²SCAN, which misses that bar, though the sources themselves scatter by 0.1 to 0.3 eV. The shifts of metal–metal bonds in GaSe and InSe had the right sign and were 33% too small, but are too few for a test. No shift at a vacancy or a hydride was checked.", "series": "XPS shifts: oxygen vacancies in amorphous In–Ga–Zn oxide (In:Ga:Zn = 5:1:6)", "cell": {"name": "cell 7, site 121", "atoms_with_no_defect": "In30 Ga6 Zn36 O90", "side_Å": 12.73, "film's_density_g/cm³": 6.14}, "charge": "0", "metals_about_the_vacant_site_in_the_perfect_film": "In2Ga", "atoms_within_4_Å_of_the_defect_or_described_below,_by_their_numbers_in_this_cell,_xyz_in_Å": "the vacant site: 0.00 0.00 0.00; In 9: 0.25 0.66 1.40; Ga 32: 0.95 0.00 -1.39; O 113: -0.44 -1.54 -1.43; In 1: -2.21 -0.68 -0.54; O 119: 0.68 1.75 -1.92; O 83: 2.11 -0.31 1.80; O 75: -2.68 1.15 0.33; O 135: 2.87 0.01 -0.87; O 156: -2.15 -1.71 1.33; O 120: 0.05 2.78 1.34; Zn 63: 2.90 -1.49 0.49; O 79: -0.11 -0.16 3.43; O 82: 1.31 -0.63 -3.15; In 17: 0.27 -3.50 -0.82; O 136: 2.28 -2.75 -0.99; Zn 64: -1.79 -0.97 3.10; Zn 43: 3.46 1.45 0.29", "about_this_form": ["In r²SCAN this form's highest filled level lies over the conduction edge or within 0.3 eV of it, so in a larger cell the band may take its electrons.", "The perfect film here is a lower form of the cell, to which the search for this defect led, though the drawn atoms are the first form's."], "atoms": [{"line": "O 1s of atom 113", "is": "the most changed O within 4 Å", "neighbours_(and_how_many_O_each_metal_has)": "Ga at 2.07 Å (4 O), In at 2.16 Å (4 O), In at 2.18 Å (5 O), Zn at 2.18 Å (5 O)", "from_the_defect_Å": 2.15, "in_the_perfect_film": "Zn at 1.96 Å (5 O), In at 2.09 Å (5 O), In at 2.14 Å (5 O), In at 2.40 Å (6 O)", "moved_from_there_Å": 0.77, "initial-state_shift_in_r²SCAN_eV": 0.72, "of_which_the_change_from_the_perfect_film_eV": 0.74, "shift_with_the_hole_eV": {"r²SCAN": 0.31, "LAK": 0.27, "HSE06": 0.3}}, {"line": "In 3d of atom 9", "is": "a metal with a share of the trapped electrons", "neighbours": "O at 2.13, 2.13 and 2.22 Å; nearest metal Ga at 2.95 Å", "from_the_defect_Å": 1.57, "in_the_perfect_film": "O at 2.05, 2.09, 2.13, 2.13 and 2.49 Å; nearest metal Zn at 3.02 Å", "moved_from_there_Å": 0.56, "s_electrons_gained_in_r²SCAN": 0.16, "initial-state_shift_in_r²SCAN_eV": 0.32, "of_which_the_change_from_the_perfect_film_eV": -0.02, "shift_with_the_hole_eV": {"r²SCAN": -0.5, "LAK": -0.53, "HSE06": -0.59}}], "other_atoms_within_4_Å": {"columns": "the atom (and its neighbours), its distance from the defect in Å, its initial-state shift in r²SCAN, and the change in that from the perfect film, in eV", "rows": ["Ga 32 (4 O) 1.68 0.37 0.30", "In 1 (4 O, was 5 O) 2.37 0.41 0.37", "O 119 (In2Ga, was In3Ga) 2.69 -0.54 -0.23", "O 83 (InZn2, was InZn3) 2.79 -0.36 -0.24", "O 75 (In2Zn) 2.94 0.03 0.25", "O 135 (GaZn3) 3.00 0.43 -0.21", "O 156 (InGaZn) 3.05 -0.17 0.07", "O 120 (In2Zn) 3.09 0.09 -0.30", "Zn 63 (4 O) 3.30 -0.02 -0.08", "O 79 (InZn3) 3.44 0.02 -0.28", "O 82 (In2GaZn) 3.47 -0.17 -0.27", "In 17 (5 O) 3.61 0.28 0.20", "O 136 (In2Zn2) 3.71 0.27 -0.09", "Zn 64 (4 O) 3.71 -0.21 -0.04", "Zn 43 (4 O) 3.77 -0.09 -0.05"]}, "initial-state_shifts_in_r²SCAN_of_the_cell's_89_O": {"mean_change_from_the_perfect_film_of_the_10_within_4_Å_eV": -0.06, "greatest_eV": {"here": 0.87, "at_the_same_sites_in_the_perfect_film": 0.83}, "number_over_+0.8_eV": {"here": 1, "at_the_same_sites_in_the_perfect_film": 1}}, "mean_seconds_for_one_hole_on_16_vCPUs,_with_the_last_two_starting_from_r²SCAN's_orbitals": {"the start in PBEsol": 195, "r²SCAN": 293, "LAK": 425, "HSE06": 1946}, "run_times": ["r²SCAN ground state, with core levels and field gradients, in VASP, 2 runs (161 to 162 atoms): 481 to 762 s each on 16 vCPUs (AMD EPYC, Intel Xeon).", "single points with a core hole in r²SCAN, then LAK, then HSE06, in VASP, 2 runs (161 atoms): 2,607 to 3,112 s each on 16 vCPUs (Intel Xeon).", "LAK ground state, with core levels and field gradients, in VASP (161 atoms): 870 s on 16 vCPUs (AMD EPYC).", "HSE06 ground state, with core levels and field gradients, in VASP (161 atoms): 4,071 s on 16 vCPUs (AMD EPYC)."]}